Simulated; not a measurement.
{"formula": "Sc2Ir3Al", "space_group": "P6_3/mmc", "property": "Bader charges", "method": {"name": "r²SCAN, with Bader's analysis of the density", "program": "our DFT code", "known_error": "In our tests on over 100 crystals, our DFT code's and VASP's mean charges of an element differed by 0.01 e in the median, and by about 0.3 e at most, in perchlorates, where our DFT code's match a calculation with all the electrons."}, "notes": ["A Bader charge is not an oxidation state: in a salt it's usually smaller, and in an alloy it also counts how the atoms share the space.", "Our own script averages the atoms' charges, and gives any maximum of the density on a bond between two like atoms of a non-metal or metalloid to those atoms.", "Electrons between the atoms, as in an electride, count as an atom's unless the density has a maximum there.", "The values leave out spin–orbit coupling."], "caution": "The crystal's structure or ground state is in some doubt; see the notes after the results.", "values": {"mean_charges_e": {"Sc": 1.62, "Ir": -1.76, "Al": 2.04}, "mean_basin_volumes_Å3": {"Sc": 10.6, "Ir": 23.7, "Al": 5.4}}, "structure": {"cell": {"a": 5.419, "c": 7.676}, "sites": [["Sc", "4f", "1/3", "2/3", 0.0599], ["Ir", "6h", 0.8291, 0.6582, 0.25], ["Al", "2a", 0, 0, 0]], "relaxed_in": "r²SCAN", "starting_structure": "a calculated one from the Open Quantum Materials Database"}, "ground_state": {"method": "r²SCAN", "program": "our DFT code", "energy_above_hull_meV_per_atom": 84, "magnetic_order": "none"}, "notes_on_the_results": {"notes": ["The remaining notes are on the crystal's structure and ground state.", "Another structure of this formula, one from Alexandria in space group Cmmm, lies 55 meV per atom below the crystal."]}, "run_times": {"this_property": ["Our DFT code, r²SCAN single point with Bader charges (12 atoms, 567 k-points): 35 s on 4 vCPUs (Intel Xeon)."]}}